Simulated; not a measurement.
{"formula": "Ir3In2Sn2", "space_group": "C2/m", "property": "relaxed structure and formation energy", "method": {"name": "r²SCAN", "program": "dft", "known_error": "On alloys and other crystals with few anions or none in our tests, it missed measured formation enthalpies by 0.05 eV per atom and volumes by 1.5% on average. Its competing phases and elements may have used any of our builds. Put on one zero, their energies agreed within 0.13 meV per atom in nine of ten, but about one magnetic run in fifty ended in another state."}, "notes": ["A learned potential took the relaxation's first steps, and DFT finished it. No distortion of lower symmetry was looked for, except any that an order of spins or orbitals brings, so the crystal may be unstable against one.", "The values with spin–orbit coupling rest on a further run, with no atom moved. All the others leave it out.", "The hull is built from a list of measured and predicted phases of these elements, in the same method. Most of those were relaxed by a learned potential and then loosely by DFT, which in a few left the potential's cell as it was.", "In our tests the cohesive energies of 22 transition metals missed by 0.4 eV per atom on average, and a compound carries its elements' errors in proportion.", "The states at the Fermi level are averaged over about 0.1 eV.", "A label such as Ir1 counts that element's sites, in the structure's order.", "The formation energy is relative to fcc Ir, tetragonal In and grey Sn.", "Our list of phases has no other structure of this formula, so none was compared.", "r²SCAN puts grey tin, the reference for Sn, about 0.1 eV per atom too far below white tin, the metal (against the real difference in Mehl et al., arXiv:2010.07168). So a metal's formation energy can be about 0.1 eV too high for each Sn atom, as our fit to measured intermetallics also finds, with a wide scatter. That changes its energy above the hull only where elemental Sn is a competing phase."], "structure": {"cell": {"a": 12.616, "b": 4.229, "c": 5.516, "beta": 107.25}, "sites": [["Ir", "2a", 0, 0, 0], ["Ir", "4i", 0.2161, 0, 0.3474], ["In", "4i", 0.1773, 0, 0.8251], ["Sn", "4i", 0.4352, 0, 0.6864]], "relaxed_in": "r²SCAN", "before_relaxation": {"source": "a calculated one from the Alexandria database", "space_group": "C2/m", "cell": {"a": 12.677, "b": 4.258, "c": 5.596, "beta": 107.64}, "sites": [["Ir", "2a", 0, 0, 0], ["Ir", "4i", 0.2167, 0, 0.348], ["In", "4i", 0.1765, 0, 0.8241], ["Sn", "4i", 0.4363, 0, 0.6872]]}}, "values": {"formation_energy_eV_per_atom": -0.163, "energy_above_hull_meV_per_atom": 114, "cohesive_energy_eV_per_atom": 4.83, "band_gap_eV": 0.0, "states_at_fermi_level_per_eV_per_atom": 0.61, "unenhanced_sommerfeld_coefficient_mJ_per_K2_per_mol_of_atoms": 1.44, "density_g_per_cm3": 12.33, "volume_Å3_per_atom": 20.07, "magnetic_order": "none", "formation_energy_with_spin_orbit_eV_per_atom": -0.154, "band_gap_with_spin_orbit_eV": 0.0, "states_at_fermi_level_with_spin_orbit_per_eV_per_atom": 0.64, "dimensions_of_bonding": 3, "is_polar": false, "nearest_neighbours_Å": {"Ir–Ir": 2.68, "Ir–In": 2.69, "Ir–Sn": 2.7}, "neighbours": {"Ir1": "2 In at 2.69 Å, 4 Sn at 2.70 Å and 2 Ir at 2.83 Å", "Ir2": "3 Ir (2 at 2.68 and 1 at 2.83 Å), 4 In (1 at 2.78 and 3 at 2.82 Å) and 3 Sn (2 at 2.82 and 1 at 2.84 Å)", "In": "5 Ir (1 at 2.69, 1 at 2.78 and 3 at 2.82 Å), 2 In at 3.08 Å and 5 Sn (2 at 3.47, 1 at 3.56 and 2 at 3.61 Å)", "Sn": "5 Ir (2 at 2.70, 2 at 2.82 and 1 at 2.84 Å), 2 Sn at 2.98 and 3.36 Å and 5 In (2 at 3.47, 1 at 3.56 and 2 at 3.61 Å)"}, "lowest_mixture_of_other_formulas": [{"formula": "Ir3In3Sn4", "space_group": "Im-3m", "share_of_atoms": 0.714, "formation_energy_eV_per_atom": -0.346, "structure_is_from": "our own calculations"}, {"formula": "Ir", "share_of_atoms": 0.179}, {"formula": "IrIn2", "space_group": "Fm-3m", "share_of_atoms": 0.107, "formation_energy_eV_per_atom": -0.282, "structure_is_from": "Alexandria"}], "energy_above_that_mixture_meV_per_atom": 114}, "notes_on_the_results": {"notes": ["No lower state came from starting with parallel or opposed spins."]}, "run_times": {"relaxation_and_ground_state": ["The learned potential PET-MAD, first guess at the structure, which DFT may not use (7 atoms): 10 s on 4 vCPUs (Intel Xeon).", "r²SCAN single point, 8 runs (7 atoms): from 7 s (240 k-points, light settings) to 21 s (243 k-points, spin-polarised, light settings) on 4 vCPUs (AMD EPYC), summing to 1.7 min.", "r²SCAN single point, 5 runs: from 12 s (7 atoms, 720 k-points) to 33 s (14 atoms, 120 k-points, spin-polarised, light settings) on 16 vCPUs, summing to 85 s.", "r²SCAN relaxation (7 atoms, 315 k-points, 8 steps): 17 s on 16 vCPUs (AMD EPYC).", "r²SCAN single point with band energies (7 atoms, 315 k-points, bands at 432 k-points): 12 s on 16 vCPUs (AMD EPYC).", "r²SCAN single point with density of states (7 atoms, 147 k-points, 1,176-point k-mesh for the density of states): 9 s on 16 vCPUs (AMD EPYC).", "r²SCAN+SOC single point with density of states (7 atoms, 147 k-points, 1,176-point k-mesh for the density of states): 29 s on 16 vCPUs (AMD EPYC).", "Together these used 48 vCPU-minutes."]}}